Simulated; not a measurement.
{"title": "On fluorinated monoclinic HfO₂(-111), with 18.3 F per nm², one Hf atom takes 1 acac in exchange for the surface's halide", "sort": "ligand exchange", "process": "A model of a step in thermal atomic layer etching. Materials and reagents are varied systematically, so this pair needn't be a known or workable etch.", "surface": "fluorinated monoclinic HfO₂(-111), with 18.3 F per nm². The reacting atom is one of the top Hf atoms, chosen for its bonds to F. As prepared it has 5 F and 3 O as neighbours, of which 1 F is terminal. But the starting surface here is a rebuilt form that a search found, 1.19 eV below the prepared one in r²SCAN+rVV10, in which the Hf atom has already come out onto the surface, 6.3 Å from its site, and has 6 F as neighbours. An O and an F have also traded sites 8 Å from that atom, which gives 0.2 eV of that gain.", "notation": "Each energy is that of its equation's right side less the left, so it's negative where energy is released. What isn't in square brackets is a gas. acac is acetylacetonate.", "series": [{"series": "On fluorides and fluorinated surfaces, a metal atom takes 1 acac in exchange for the surface's halide", "what_changes": "the surface", "here": "fluorinated monoclinic HfO₂(-111), with 18.3 F per nm²"}, {"series": "On surfaces of HfO₂ that end in a halide, a metal atom takes 1 acac in exchange for the surface's halide", "what_changes": "the face or the site", "here": "fluorinated monoclinic HfO₂(-111), with 18.3 F per nm²"}, {"series": "On fluorinated monoclinic HfO₂(-111), with 18.3 F per nm², one Hf atom takes 1 of an anionic ligand in exchange for the surface's halide", "what_changes": "the ligand", "here": "acac"}, {"series": "On fluorinated monoclinic HfO₂(-111), with 18.3 F per nm², one Hf atom takes one acac after another", "what_changes": "their number", "here": 1}], "method": {"slab": "The slab was cut from the bulk crystal, with 3 trilayers, of which the lowest is held. Some of the top layer's O were each exchanged for two F, at places that were sought with the learned potential PET-MAD and ranked in r²SCAN+rVV10. That layer is an oxyfluoride, with about a quarter of the F below the surface. Its back has the same ending, which is held too. For this record DFT relaxed all but the 48 held atoms of the slab's 132 (Hf₃₆O₄₈F₄₈), in a periodic cell of 11.87 by 12.09 Å at 114° (1.31 nm²) that is 30 Å high.", "dft": "Plane-wave PAW DFT in our DFT code, with a cutoff of 570 eV (around which the plane waves fade out), the Γ point alone, Gaussian smearing of 0.02 eV and a dipole correction. Each gas is one molecule in a box, at the same cutoff. Structures were converged on r²SCAN+rVV10's own forces, to 0.03 eV/Å unless a doubt says otherwise, by our optimiser, in which a learned potential only chooses the next point. Each energy is then a single point with a search for lower electronic states, magnetic ones included. The values in HSE06-D3(BJ), rev-vdW-DF2, RPBE and ωB97M-V are such single points on r²SCAN+rVV10's structures, and not those methods' own minima or saddles. RPBE has no dispersion term, so can put a state that dispersion binds, as it does a large adsorbed molecule, far too high.", "search": "Each changed surface was searched with the potential PET-MAD-S 1.6, learned from r²SCAN without spin, with D3(BJ) added, in 528 to 816 relaxations from random starts, short hot dynamics, ligands placed anew and hops of anions. Only forms in which every ligand is whole and bonded to the reacting atom, and no other metal atom has moved by over 1.6 Å, were counted. Those counts include a deeper search, from new starts and with more moves of anions, for the starting surface, the surface with 1 acac on its Hf atom and 1 F fewer and the surface without its Hf atom and 4 F. The prepared surface stays the start unless DFT puts another form over 0.1 eV lower. A further search began from a form of the state before that DFT had relaxed. More starts were then made from these states' forms and their relatives' (with other ligands, or more or fewer, on this slab or a like one), and most were first relaxed and ranked with a second learned potential. Such a start led DFT to the given form of [the starting surface], [the surface with 1 acac on its Hf atom and 1 F fewer] and [the surface without its Hf atom and 4 F]. This record's counts and times leave out that ranking, and the starts that weren't kept. Molecules' shapes and spins were searched with the learned potential OrbMol-v2. DFT relaxed the lowest one or few of each, and its own lowest is given. A lower form may exist."}, "known_errors": ["This sort missed our check against the temperatures at which chlorosilanes and TiCl₄ begin to etch fluoride powders, which tests only an order. Over 17 cases, the energy of an atom's whole removal from one flat face in r²SCAN+rVV10 put 28 of 38 like pairs (74%) in the measured order, where the mark was 75% and chance gives 50%. Those cases rest on seven slabs, and no other ligand or sort of surface was tested.", "A search with twice the effort and another seed led DFT to a form of one of the changed surfaces over 0.1 eV lower in 11 of 46 repeated cases (by up to 1.33 eV). Those repeats were made without any deeper search. On halides, slabs with 1.5 to 2.1 times the atoms changed 12 cases' energies by 0.076 eV on average (2.1% of their mean size), and by at most 0.22. VASP, on the same structures and where it found the same total moments, changed 26 cases' energies by 0.035 eV on average (1.3% of their mean size), and by at most 0.18. A finer k-mesh changed 24 cases' energies by 0.007 eV on average (0.2% of their mean size), and by at most 0.08.", "With two or more ligands on the atom, one search alone can miss a far lower form. ", "Molecules and crystals passed our check of the changes between like cases, against measured or tabulated enthalpies, which include the vibrations that these energies lack. r²SCAN+rVV10's mean errors, with their shares of the enthalpies' mean size, were 0.17 eV (5%) for 19 sublimations of halides, 0.10 eV (9%) for 13 gaseous dimers and adducts, 0.31 eV (33%) for 9 gas reactions that each exchange two to four F for Cl (half of it from InF₃ alone) and 0.33 eV (35%) for 4 reactions that form gaseous acetylacetonates. In the first two groups its values mostly lie above the enthalpies. On r²SCAN+rVV10's structures the four shares were 4, 8, 50 and 52% in HSE06-D3(BJ); 11, 10, 39 and 46% in rev-vdW-DF2; 43, 42, 41 and 53% in RPBE; 4, 5, 35 and 24% in ωB97M-V.", "Energies are electronic ones, extrapolated to no smearing, with no zero-point, thermal or entropy terms and no spin–orbit coupling. They hold for this slab and coverage, and the slab's size wasn't varied for this case.", "These are differences between minima. No barrier was calculated, nor any decomposition of the ligands, and each gas is the one written molecule, though some would condense or form larger ones."], "values": [{"quantity": "energy to take up the last ligand from its acid", "definition": "[the starting surface] + Hacac → [the surface with 1 acac on its Hf atom and 1 F fewer] + HF", "eV": {"r²SCAN+rVV10": -1.09, "HSE06-D3(BJ)": -1.05, "rev-vdW-DF2": -0.72, "RPBE": 0.63, "ωB97M-V": -1.18}, "agreement": "The 4 methods with dispersion agree on the sign, and span 0.46 eV, or 42% of r²SCAN+rVV10's value. RPBE, without dispersion, has the opposite sign to r²SCAN+rVV10."}, {"quantity": "energy for the atom to leave with its ligands", "definition": "[the surface with 1 acac on its Hf atom and 1 F fewer] → [the surface without its Hf atom and 4 F] + HfF₃(acac)", "eV": {"r²SCAN+rVV10": 3.56, "HSE06-D3(BJ)": 3.34, "rev-vdW-DF2": 2.74, "RPBE": 0.45, "ωB97M-V": 3.66}, "agreement": "The 4 methods with dispersion agree on the sign, and span 0.92 eV, or 26% of r²SCAN+rVV10's value. RPBE, without dispersion, has the same sign as r²SCAN+rVV10."}, {"quantity": "energy for the atom to leave as its plain halide", "definition": "[the starting surface] → [the surface without its Hf atom and 4 F] + HfF₄", "eV": {"r²SCAN+rVV10": 2.78, "HSE06-D3(BJ)": 2.59, "rev-vdW-DF2": 2.19, "RPBE": 1.03, "ωB97M-V": 2.87}, "agreement": "The 4 methods with dispersion agree on the sign, and span 0.68 eV, or 24% of r²SCAN+rVV10's value. RPBE, without dispersion, has the same sign as r²SCAN+rVV10."}, {"quantity": "energy of the whole removal from this site", "definition": "[the starting surface] + Hacac → [the surface without its Hf atom and 4 F] + HfF₃(acac) + HF", "eV": {"r²SCAN+rVV10": 2.48, "HSE06-D3(BJ)": 2.29, "rev-vdW-DF2": 2.01, "RPBE": 1.07, "ωB97M-V": 2.49}, "agreement": "The 4 methods with dispersion agree on the sign, and span 0.48 eV, or 19% of r²SCAN+rVV10's value. RPBE, without dispersion, has the same sign as r²SCAN+rVV10."}, {"quantity": "energy to take up the last ligand from another reagent", "definition": "[the starting surface] + Sn(acac)₂ → [the surface with 1 acac on its Hf atom and 1 F fewer] + SnF(acac)", "eV": {"r²SCAN+rVV10": -1.31, "HSE06-D3(BJ)": -1.28, "rev-vdW-DF2": -0.98, "RPBE": 0.06, "ωB97M-V": -1.32}, "agreement": "The 4 methods with dispersion agree on the sign, and span 0.34 eV, or 26% of r²SCAN+rVV10's value. RPBE, without dispersion, has the opposite sign to r²SCAN+rVV10."}, {"quantity": "energy of the whole removal from this site by that reagent", "definition": "[the starting surface] + Sn(acac)₂ → [the surface without its Hf atom and 4 F] + HfF₃(acac) + SnF(acac)", "eV": {"r²SCAN+rVV10": 2.25, "HSE06-D3(BJ)": 2.06, "rev-vdW-DF2": 1.75, "RPBE": 0.51, "ωB97M-V": 2.34}, "agreement": "The 4 methods with dispersion agree on the sign, and span 0.59 eV, or 26% of r²SCAN+rVV10's value. RPBE, without dispersion, has the same sign as r²SCAN+rVV10."}], "notes": ["With 1 acac, 1 of the surface's own O has changed site. That state's energy includes this, on which the methods can differ much."], "states": {"about": "All of these are r²SCAN+rVV10's, unless a key names another method. An atom's number is its place in the cell, and a bonded neighbour is any atom within about 1.3 times the sum of the covalent radii. A slab's gap and edges are those of the whole thin slab at its k-points, surface states and underside included, so they aren't the material's own. Where a molecule has no bound empty level, its LUMO is a state of its box. The dipole is the whole cell's, and is positive where its positive end is on top. Numbers differ from state to state. Positions are those of the reacting atom, its ligands and their bonded neighbours, or of the atoms around a vacancy, with the vacuum along +z.", "each": [{"state": "the starting surface", "formula": "Hf₃₆O₄₈F₄₈", "other_starts_relaxed_by_dft_lie_higher_by_eV": [0.22, 0.35, 0.62, 0.67, 0.68, 0.76, 0.77, 0.9, 1.19], "bonded_neighbours_Å": {"Hf112": "F127 1.88, F131 1.89, F95 1.89, F125 2.19, F130 2.20, F128 2.22"}, "bonds_that_tie_it_to_the_surface_Å": {"Hf112": [2.19, 2.2, 2.22]}, "bader_charges_e": {"Hf112": 2.85}, "gap_eV": {"r²SCAN+rVV10": 5.09, "HSE06-D3(BJ)": 6.27}, "band_edges_from_the_vacuum_eV": {"r²SCAN+rVV10": {"highest_filled": -9.91, "lowest_empty": -4.83}, "HSE06-D3(BJ)": {"highest_filled": -10.78, "lowest_empty": -4.51}}, "dipole_e_Å": -0.24, "positions_Å": "F95 0.26 -3.77 18.75; Hf112 -0.50 -2.18 18.07; F125 -1.22 -0.74 16.59; F127 -1.98 -1.86 19.19; F128 0.85 -2.43 16.33; F130 -1.84 -3.41 16.84; F131 0.70 -0.86 18.68"}, {"state": "the surface with 1 acac on its Hf atom and 1 F fewer", "formula": "Hf₃₆C₅H₇O₅₀F₄₇", "other_starts_relaxed_by_dft_lie_higher_by_eV": [0.24, 0.46, 0.5, 0.52, 1.11, 1.77, 1.84, 1.84, 1.85], "bonded_neighbours_Å": {"Hf111": "F130 1.89, F124 2.08, F129 2.09, F127 2.15, O132 2.01, O138 2.03"}, "bonds_that_tie_it_to_the_surface_Å": {"Hf111": [2.08, 2.09, 2.15]}, "ligands'_bonds_to_metal_atoms_Å": ["acac: O132–Hf111 2.01, O138–Hf111 2.03"], "rise_from_its_starting_place_Å": -0.11, "bader_charges_e": {"Hf111": 2.84, "O132": -1.24, "O138": -1.24, "sum over the ligands": -0.51}, "gap_eV": {"r²SCAN+rVV10": 3.69, "HSE06-D3(BJ)": 4.52}, "band_edges_from_the_vacuum_eV": {"r²SCAN+rVV10": {"highest_filled": -7.18, "lowest_empty": -3.49}, "HSE06-D3(BJ)": {"highest_filled": -7.68, "lowest_empty": -3.16}}, "dipole_e_Å": 1.12, "positions_Å": "Hf111 -0.51 -1.98 17.96; F124 -1.22 -0.60 16.59; F127 0.83 -2.39 16.33; F129 -1.72 -3.31 16.91; F130 -1.80 -1.88 19.34; O132 0.91 -3.07 18.88; C133 2.19 -2.83 18.97; C134 3.04 -4.03 19.17; C135 2.72 -1.55 18.90; C136 1.95 -0.39 18.76; C137 2.53 0.97 18.88; O138 0.68 -0.44 18.56; H139 4.10 -3.78 19.24; H140 2.89 -4.72 18.34; H141 2.73 -4.55 20.08; H142 3.79 -1.43 19.01; H143 2.23 1.56 18.01; H144 3.61 0.96 18.97; H145 2.07 1.46 19.75"}, {"state": "Hacac", "formula": "C₅H₈O₂", "bonded_neighbours_Å": {"H1": "O8 1.03"}, "bader_charges_e": {"H1": 0.65, "O8": -1.2}}, {"state": "HF", "formula": "HF", "bonded_neighbours_Å": {"H1": "F2 0.92"}, "bader_charges_e": {"H1": 0.72, "F2": -0.72}}, {"state": "the surface without its Hf atom and 4 F", "formula": "Hf₃₅O₄₈F₄₄", "other_starts_relaxed_by_dft_lie_higher_by_eV": [0.29, 0.32, 0.35, 0.35, 0.69, 0.93, 1.0, 1.0, 1.02, 1.18], "bonded_neighbours_Å": {"F124": "Hf105 1.89", "F126": "Hf111 1.89", "F121": "Hf103 1.89", "Hf105": "F124 1.89, F100 2.22, O93 2.11, O110 2.14, O88 2.18, O86 2.21, O80 2.23", "F123": "Hf106 1.90", "Hf112": "F127 1.87, F116 2.10, F99 2.22, F113 2.43, O85 2.05, O110 2.12, O88 2.14", "Hf106": "F123 1.90, F119 2.18, O89 2.10, O108 2.12, O85 2.14, O91 2.23, O79 2.27"}, "gap_eV": {"r²SCAN+rVV10": 5.04, "HSE06-D3(BJ)": 6.23}, "dipole_e_Å": -0.01, "positions_Å": "Hf105 -3.50 9.35 14.50; Hf106 2.61 13.06 14.53; Hf112 -0.61 10.79 15.18; F121 -6.46 10.78 16.63; F123 2.82 12.85 16.41; F124 -3.72 9.42 16.38; F126 -7.11 7.24 16.94"}, {"state": "HfF₃(acac)", "formula": "HfC₅H₇O₂F₃", "bonded_neighbours_Å": {"Hf1": "F2 1.90, F3 1.90, F4 1.91, O5 2.08, O11 2.13"}, "bader_charges_e": {"Hf1": 2.79, "F2": -0.71, "F3": -0.71, "F4": -0.72, "O5": -1.26, "O11": -1.26}, "homo_lumo_gap_eV": {"r²SCAN+rVV10": 3.88, "HSE06-D3(BJ)": 4.7}, "positions_Å": "Hf1 11.36 8.15 9.77; F2 11.71 8.98 11.44; F3 11.84 6.32 9.69; F4 12.80 8.89 8.75; O5 10.11 9.02 8.35; C6 8.85 9.11 8.13; C7 8.46 9.88 6.92; C8 7.89 8.52 8.95; C9 8.22 7.79 10.10; C10 7.16 7.18 10.95; O11 9.42 7.60 10.47; H12 7.38 9.93 6.78; H13 8.92 9.43 6.04; H14 8.86 10.89 7.00; H15 6.85 8.64 8.69; H16 7.24 7.60 11.96; H17 7.35 6.11 11.04; H18 6.16 7.35 10.56"}, {"state": "HfF₄", "formula": "HfF₄", "bonded_neighbours_Å": {"Hf1": "F5 1.89, F2 1.89, F4 1.89, F3 1.89"}, "bader_charges_e": {"Hf1": 2.78, "F5": -0.69}}, {"state": "Sn(acac)₂", "formula": "SnC₁₀H₁₄O₄", "bonded_neighbours_Å": {"Sn1": "O8 2.15, O22 2.15, O2 2.26, O16 2.26"}, "bader_charges_e": {"Sn1": 1.45, "O22": -1.25}}, {"state": "SnF(acac)", "formula": "SnC₅H₇O₂F", "bonded_neighbours_Å": {"Sn1": "F2 1.96, O9 2.13, O3 2.13"}, "bader_charges_e": {"Sn1": 1.44, "F2": -0.76, "O9": -1.25}}]}, "run_times": ["r²SCAN+rVV10 relaxation in our DFT code, with the learned potential PET-MAD choosing the steps, 36 runs (127 to 145 atoms): 49 to 262 s each on 16 vCPUs (AMD EPYC, AMD EPYC 9755, Intel Xeon).", "r²SCAN+rVV10 single point in our DFT code, with a search for lower electronic states, 36 runs (127 to 145 atoms): 107 to 478 s each on 16 vCPUs (AMD EPYC, AMD EPYC 9755, Intel Xeon).", "search for low forms with the learned potential PET-MAD and D3(BJ), 9 runs (127 to 145 atoms): 1,210 to 7,821 s each on 16 vCPUs (AMD EPYC, Intel Xeon).", "search for low forms with the learned potential PET-MAD and D3(BJ), 2 runs (132 atoms): 2,645 to 3,143 s each on 32 vCPUs (AMD EPYC).", "rev-vdW-DF2 single point in our DFT code, with a search for lower electronic states, 4 runs (127 to 145 atoms): 71 to 225 s each on 16 vCPUs (AMD EPYC, AMD EPYC 9755).", "RPBE single point in our DFT code, with a search for lower electronic states, 4 runs (127 to 145 atoms): 51 to 153 s each on 16 vCPUs (AMD EPYC, AMD EPYC 9755).", "HSE06-D3(BJ) single point in our DFT code, with a search for lower electronic states, 4 runs (127 to 145 atoms): 23 to 27 s each on one H100.", "ωB97M-V single point in our DFT code, with a search for lower electronic states, 4 runs (127 to 145 atoms): 56 to 78 s each on one H100.", "search for a molecule's low forms with the learned potential OrbMol-v2, 6 runs (2 to 29 atoms): 16 to 932 s each on 8 vCPUs (AMD EPYC, Intel Xeon).", "r²SCAN+rVV10 relaxation of a molecule in our DFT code, with the learned potential OrbMol-v2 choosing the steps, 6 runs (2 to 29 atoms): 12 to 823 s each on 16 vCPUs (AMD EPYC).", "r²SCAN+rVV10 single point of a molecule in our DFT code, with a search for lower electronic states, 4 runs (2 to 16 atoms): 32 to 57 s each on 8 vCPUs (AMD EPYC).", "rev-vdW-DF2 single point of a molecule in our DFT code, with a search for lower electronic states, 4 runs (2 to 16 atoms): 18 to 34 s each on 8 vCPUs (AMD EPYC).", "RPBE single point of a molecule in our DFT code, with a search for lower electronic states, 4 runs (2 to 16 atoms): 9 to 20 s each on 8 vCPUs (AMD EPYC).", "HSE06-D3(BJ) single point of a molecule in our DFT code, with a search for lower electronic states, 5 runs (5 to 29 atoms): 11 to 19 s each on one H200.", "ωB97M-V single point of a molecule in our DFT code, with a search for lower electronic states, 4 runs (15 to 29 atoms): 21 to 31 s each on one H200.", "HSE06-D3(BJ) single point of a molecule in our DFT code, with a search for lower electronic states (2 atoms): 19 s on 8 vCPUs (AMD EPYC).", "ωB97M-V single point of a molecule in our DFT code, with a search for lower electronic states (2 atoms): 66 s on 8 vCPUs (AMD EPYC).", "r²SCAN+rVV10 single point of a molecule in our DFT code, with a search for lower electronic states, 2 runs (18 to 29 atoms): 47 to 53 s each on 16 vCPUs (AMD EPYC).", "rev-vdW-DF2 single point of a molecule in our DFT code, with a search for lower electronic states, 2 runs (18 to 29 atoms): 28 to 32 s each on 16 vCPUs (AMD EPYC).", "RPBE single point of a molecule in our DFT code, with a search for lower electronic states, 2 runs (18 to 29 atoms): 17 to 19 s each on 16 vCPUs (AMD EPYC).", "ωB97M-V single point of a molecule in our DFT code, with a search for lower electronic states (5 atoms): 17 s on one H100."]}